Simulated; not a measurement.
{"formula": "CuGa2AsS2", "space_group": "I-4m2", "property": "point defect", "of": {"defect": "Cu vacancy"}, "method": {"name": "DD-RSH-CAM supercell at one k-point, with the atoms held where r²SCAN left them after a search in PBEsol, and corrected for its size", "program": "VASP 6.6.1, with our DFT code for the band gap and the permittivities, and pydefect 0.10.1 for the correction"}, "notes": ["Those differ slightly, which adds to the error of any difference between the runs, and can by itself fail a check.", "A shallow level's depth isn't the hybrid's own, since the model takes its mass and permittivity from the study in r²SCAN.", "The remaining notes are on the crystal's structure and ground state.", "r²SCAN puts Cu's and Ag's filled d levels too high, so such a compound's gap is typically 0.6 to 1.1 eV too narrow, and can close."], "caution": "Some of these results are doubtful; see the notes after them.", "values": {"host_band_gap_eV": 1.49, "stable_charges": [0, -1], "transition_levels": [{"charges": "0/-1", "above_valence_band_eV": 0.07, "below_conduction_band_eV": 1.41, "kind": "shallow acceptor"}]}, "structure": {"cell": {"a": 3.841, "c": 16.24}, "sites": [["Cu", "2a", 0, 0, 0], ["Ga", "4e", 0, 0, 0.3393], ["As", "2c", 0, 0.5, 0.25], ["S", "4f", 0, 0.5, 0.5782]], "relaxed_in": "r²SCAN", "starting_structure": "a calculated one, made by putting other elements into a structure from the Materials Project or the Crystallography Open Database and relaxing it with the learned potential PET-OMat"}, "ground_state": {"method": "r²SCAN", "program": "our DFT code", "energy_above_hull_meV_per_atom": 39, "magnetic_order": "none"}, "notes_on_the_results": {"notes": ["Charges from +1 to −1 were calculated, in a supercell of 54 atoms whose images lie 11.5 Å apart. There, at one mean-value k-point, away from Γ, VASP relaxed six defect structures with PBEsol, and then, with r²SCAN, the best at each charge that the defect held. A relaxation stops, often at its first step in the second functional, once it is predicted to gain under 4 meV more in the first or 8 meV in the second, and that gain is counted. One that runs out of steps may have up to 50 meV left. The size correction (after Kumagai and Oba) uses a static permittivity of 9.9 to 11.4 by axis, from our DFT code's perturbation theory with r²SCAN. That functional gives this crystal a direct gap of only 0.40 eV, so the permittivity is a rough one, from a coarse k-mesh that avoids the points of high symmetry.", "VASP then ran DD-RSH-CAM on two of the defect's structures and on the perfect cell, with the atoms held. Those are the states that were stable in r²SCAN or might become so, and the hybrid hasn't tested any other charge. The valence-band top is the perfect cell's highest level, moved by r²SCAN's step from its k-point to the true top, and the gap of 1.5 eV is DD-RSH-CAM's by our DFT code. DD-RSH-CAM's share of exact exchange falls from 100% at short range to 11% at long range, which is the inverse of the crystal's electronic permittivity, and is half way between at 0.4 Å. In our tests DD-RSH-CAM gives Cu₂O its measured gap, but makes those of CuCl, CuBr and CuI 0.5 to 0.8 eV too wide.", "As the Fermi level rises through the gap, the defect's charge goes from 0 to −1. (0/−1) is shallow: no deeper state of its hole was found, and a hydrogen-like model with a calculated band mass of 0.64 free-electron masses binds it by roughly 0.073 eV. No positive state was found to be stable in the gap.", "Counting from the valence-band top, the study from r²SCAN's energies, in HSE06's gap of 1.2 eV, has (0/−1) shallow, about 0.073 eV from the valence-band top by a hydrogen-like model.", "At a charge of −1, its 4 nearest S (at first 2.30 Å away) move about 0.05 Å inwards.", "In DD-RSH-CAM some of the charge is in a band at a charge of 0, so that state is left out.", "These further numbers aren't settled. A state at a charge of 0 isn't counted, since some of the charge is in a band. If it is counted, then by DD-RSH-CAM's own states, at 0 and −1, (0/−1) lies 0.30 eV above the valence-band top. The energy of so spread a hole depends on the cell. At its one k-point, the perfect crystal's highest filled level lies 0.08 eV below the valence-band top, and the hole gains up to 0.19 eV by exchange with itself."], "on_the_method": {"known_error": "This sort of defect wasn't checked systematically, but donors' levels deeper than 0.1 eV were 0.4 eV from measured ones on average, and anion vacancies' 0.2 eV."}}, "run_times": {"this_property": ["Our DFT code, r²SCAN DFPT permittivity and Born charges with their ground state (6 atoms, 400 k-points, further k-points of its own for the field's response): 25 s on 16 vCPUs (AMD EPYC).", "Our DFT code, RPA@r²SCAN dielectric matrix at one q-point with its ground state (6 atoms, 9 k-points, 1,075 empty bands, 150 eV screening cutoff): 17 s on 16 vCPUs (AMD EPYC).", "Our DFT code, DD-RSH-CAM single point (6 atoms, 147 k-points): 34 s on 16 vCPUs (AMD EPYC).", "Our DFT code, r²SCAN single point (6 atoms, 72 k-points): 6 s on 4 vCPUs (AMD EPYC).", "Our DFT code, HSE06 single point (6 atoms, 147 k-points): 26 s on 16 vCPUs (AMD EPYC).", "Our DFT code, r²SCAN single point with band energies (6 atoms, 144 k-points, bands at 4 k-points): 7 s on 4 vCPUs (AMD EPYC).", "Our DFT code, r²SCAN DFPT permittivity and Born charges with their ground state (6 atoms, 64 k-points): 2.8 min on 4 vCPUs (AMD EPYC).", "Our DFT code, r²SCAN DFPT Γ-point phonons with their ground state (6 atoms, 64 k-points): 12 min on 4 vCPUs (AMD EPYC).", "pydefect, finite-size charge corrections, 6 runs: 2 s each on 4 vCPUs (AMD EPYC), summing to 12 s.", "Its runs, timed or not, include those on the perfect crystal, and the semilocal search for the defect's structures."]}}